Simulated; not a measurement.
{"formula": "Ac2CdZrO6", "space_group": "P2_1/c", "property": "effective masses", "method": {"name": "r²SCAN without spin–orbit coupling or phonons, as the bare bands' conductivity masses, averaged over each edge's carriers at 300 K", "program": "The DFT code and BoltzTraP2 26.3.1", "known_error": "In our tests against HSE06 with spin–orbit coupling, r²SCAN's mean masses were 8% off for the electrons of 12 semiconductors and 13% off for the holes of nine, which were mostly too light."}, "notes": ["A carrier's mass is the harmonic mean over directions.", "The distance to the next band is the least at one k-point, among the states within 0.1 eV of the edge.", "Spin–orbit coupling on its heavy atoms can change the masses markedly.", "Coordinates of k are in the reciprocal axes of the conventional cell.", "The remaining notes are on the crystal's structure and ground state.", "The gap in r²SCAN is typically 20 to 30% too narrow, by our tests."], "structure": {"cell": {"a": 5.905, "b": 6.086, "c": 10.266, "beta": 124.9}, "sites": [["Cd", "2a", 0, 0, 0], ["Ac", "4e", 0.2361, 0.0496, 0.7483], ["Zr", "2d", 0.5, 0, 0.5], ["O", "4e", 0.1625, 0.1888, 0.4499], ["O", "4e", 0.2537, 0.716, 0.4407], ["O", "4e", 0.3664, 0.0412, 0.2629]], "relaxed_in": "r²SCAN", "starting_structure": "a calculated one from the Alexandria database"}, "values": {"electron_mass_mₑ": 0.41, "electron_masses_by_direction_mₑ": {"along b": 0.4, "at 15° from a": 0.41, "at 15° from the normal to the ab plane": 0.42}, "electron_density_of_states_mass_mₑ": 0.4, "effective_density_of_conduction_states_at_300_K_per_cm3": 6.4e+18, "conduction_bottom_at": "Γ", "distance_to_the_next_conduction_band_eV": 0.36, "hole_mass_mₑ": 1.4, "hole_masses_by_direction_mₑ": {"at 2° from a": 1.1, "along b": 1.2, "at 2° from the normal to the ab plane": 3.2}, "hole_density_of_states_mass_mₑ": 1.5, "effective_density_of_valence_states_at_300_K_per_cm3": 4.8e+19, "valence_top_at": "zone-boundary point k = (0.5, 0, 0)", "distance_to_the_next_valence_band_eV": 0.0}, "ground_state": {"method": "r²SCAN", "program": "dft", "energy_above_hull_meV_per_atom": 0, "magnetic_order": "none"}, "run_times": {"this_property": ["r²SCAN single point with band energies, 6 runs (20 atoms, 36 k-points): from 19 s (bands at 63 k-points) to 73 s (bands at 320 k-points) on 16 vCPUs (Intel Xeon), summing to 5.1 min.", "BoltzTraP2, band interpolation and Boltzmann transport (20 atoms, 7 bands, 624 irreducible k-points): 21 s on 4 vCPUs (AMD EPYC).", "Together these used 83 vCPU-minutes."]}}